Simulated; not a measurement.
{"formula": "Cu3MnO6", "space_group": "Cmmm", "property": "plasma frequency and Fermi velocity", "method": {"name": "r²SCAN+U (U = 3 eV on Cu and 1.7 eV on Mn)", "program": "The DFT code and BoltzTraP2 26.3.1", "known_error": "In our tests on 28 metals, its plasma frequencies missed the measured ones by 13% in the median and were mostly too high, most of all in the magnets Fe and FeSn, at 1.7 and 2.6 times the measured."}, "notes": ["BoltzTraP2 interpolated the bands from 833 irreducible k-points. The sums over the Fermi surface are at 300 K, without spin–orbit coupling. The plasma frequency is Drude's, unscreened. All electrons are taken to have one mean free path λ, which isn't calculated. Correlations that make electrons heavier are left out.", "These figures depend on the U, and this method can leave a real Mott insulator metallic.", "These are the figures of the magnetic order that is given, and can change much with that order.", "The remaining notes are on the crystal's structure and ground state.", "r²SCAN+U can choose the wrong magnetic order, or give one to a crystal that really has none."], "caution": "The crystal's structure or ground state is in some doubt; see the notes after the results.", "values": {"plasma_frequency_eV": 1.55, "rms_fermi_velocity_1e5_m_per_s": 2.17, "resistivity_times_mean_free_path_1e-16_ohm_m2": 47.6, "lowest_plasma_frequency_eV": 0.67, "highest_plasma_frequency_eV": 2.05, "resistivity_times_mean_free_path_along_best_axis_1e-16_ohm_m2": 30.2, "resistivity_times_mean_free_path_along_worst_axis_1e-16_ohm_m2": 226, "spin_polarisation_of_current_percent": 69}, "structure": {"cell": {"a": 6.947, "b": 9.611, "c": 2.968}, "sites": [["Cu", "2a", 0, 0, 0], ["Cu", "4f", 0.25, 0.25, 0.5], ["Mn", "2b", 0.5, 0, 0], ["O", "4j", 0, 0.3665, 0.5], ["O", "8p", 0.1917, 0.1267, 0]], "relaxed_in": "r²SCAN+U (U = 3 eV on Cu and 1.7 eV on Mn)", "starting_structure": "a calculated one from the Alexandria database"}, "ground_state": {"method": "r²SCAN+U", "program": "dft", "energy_above_hull_meV_per_atom": 162, "magnetic_order": "ferrimagnetic", "kind_of_order_is_decided_in_this_method": false}, "notes_on_the_results": {"notes": ["The plasma frequency is 2.05 eV along a, 1.61 along c and 0.67 along b, with a root mean square of 1.55.", "The resistivity times λ is 30.2 × 10⁻¹⁶ Ω m² along a, 39.1 along c and 226 along b, with a harmonic mean of 47.6.", "The mean plasma frequency is 1.43 eV for the majority spin and 0.61 eV for the minority spin, which add in squares. In these sums the two spins have 0.12 and 0.07 states per eV and atom, with root-mean-square velocities of 2.50 and 1.42 × 10⁵ m/s. With one relaxation time, the current's spin polarisation is 69%, in favour of the majority spin.", "The remaining notes are on the crystal's structure and ground state.", "The crystal comes out as a metal with its U, which suits insulators: a U favours moments, and an order of charges or orbitals that would open a gap can be missed."]}, "run_times": {"this_property": ["r²SCAN+U single point with band energies, 6 runs (10 atoms, 882 k-points, spin-polarised): from 18 s (bands at 132 k-points) to 26 s (bands at 336 k-points) on 16 vCPUs (AMD EPYC), summing to 2.1 min.", "BoltzTraP2, band interpolation and Boltzmann transport, 3 runs (10 atoms): from 3 s (4 bands, 132 irreducible k-points) to 4 s (5 bands, 833 irreducible k-points) on 4 vCPUs (AMD EPYC), summing to 10 s.", "Together these used 35 vCPU-minutes."]}}